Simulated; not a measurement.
{"formula": "V6GeP", "space_group": "Pm-3", "property": "plasma frequency and Fermi velocity", "method": {"name": "r²SCAN", "program": "The DFT code and BoltzTraP2 26.3.1", "known_error": "In our tests on 28 metals, its plasma frequencies missed the measured ones by 13% in the median and were mostly too high, most of all in the magnets Fe and FeSn, at 1.7 and 2.6 times the measured."}, "notes": ["BoltzTraP2 interpolated the bands from 121 irreducible k-points. The sums over the Fermi surface are at 300 K, without spin–orbit coupling. The plasma frequency is Drude's, unscreened. All electrons are taken to have one mean free path λ, which isn't calculated. Correlations that make electrons heavier are left out."], "values": {"plasma_frequency_eV": 3.26, "rms_fermi_velocity_1e5_m_per_s": 2.3, "resistivity_times_mean_free_path_1e-16_ohm_m2": 12.6}, "structure": {"cell": {"a": 4.668}, "sites": [["V", "6f", 0.2575, 0, 0.5], ["Ge", "1a", 0, 0, 0], ["P", "1b", 0.5, 0.5, 0.5]], "relaxed_in": "r²SCAN", "starting_structure": "a calculated one, made by putting other elements into a structure from the Materials Project or the Crystallography Open Database and relaxing it with the learned potential PET-OMat"}, "ground_state": {"method": "r²SCAN", "program": "dft", "energy_above_hull_meV_per_atom": 13, "magnetic_order": "none"}, "notes_on_the_results": {"notes": ["On their own k-mesh, these sums have 0.98 states per eV and atom at the Fermi level."]}, "run_times": {"this_property": ["r²SCAN single point with band energies, 2 runs (8 atoms, 432 k-points): 8 s (bands at 48 k-points) and 15 s (bands at 121 k-points) on 4 vCPUs (AMD EPYC).", "r²SCAN single point with band energies (8 atoms, 432 k-points, bands at 320 k-points): 9 s on 16 vCPUs (AMD EPYC).", "BoltzTraP2, band interpolation and Boltzmann transport, 2 runs (8 atoms, 10 bands): 4 s (48 irreducible k-points) and 4 s (121 irreducible k-points) on 4 vCPUs (AMD EPYC).", "Together these used 4.5 vCPU-minutes."]}}